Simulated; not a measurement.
{"formula": "CaTiGe2O7", "space_group": "C2", "property": "band gap under pressure", "method": {"name": "r²SCAN, from cells of slightly less and more volume with the shape and atoms relaxed, at 0 K", "program": "dft", "known_error": "In our tests of r²SCAN on nine mostly stiff crystals without moments, the gap's dE/d ln V was on average 1.0 eV from the measured one and its dE/dP 7 meV per GPa, though a soft crystal's error per GPa can be many times that."}, "notes": ["The remaining notes are on the crystal's structure and ground state.", "In a wide-gap oxide of Ti, V, Nb, Ta, Mo or W, the gap in r²SCAN is typically 0 to 15% below the measured edge of absorption, by our tests."], "caution": "Some of these results are doubtful; see the notes after them.", "values": {"gap_slope_with_pressure_meV_per_GPa": null, "gap_slope_with_log_volume_eV": null, "least_direct_gap_slope_with_log_volume_eV": null, "hydrostatic_bulk_modulus_GPa": 132}, "structure": {"cell": {"a": 6.869, "b": 8.44, "c": 4.776, "beta": 100.44}, "sites": [["Ca", "2a", 0, 0, 0], ["Ti", "2a", 0, 0.5968, 0], ["Ge", "4c", 0.2222, 0.2732, 0.4259], ["O", "2b", 0, 0.1869, 0.5], ["O", "4c", 0.1097, 0.7848, 0.2598], ["O", "4c", 0.1705, 0.4493, 0.2317], ["O", "4c", 0.2182, 0.6253, 0.8014]], "relaxed_in": "r²SCAN", "starting_structure": "a calculated one from the Alexandria database"}, "ground_state": {"method": "r²SCAN", "program": "dft", "energy_above_hull_meV_per_atom": 29, "band_gap_eV": 3.61, "magnetic_order": "none"}, "notes_on_the_results": {"notes": ["With 2% less and more volume (steps of 0.02 in ln V), and the shape and atoms relaxed, the pressure changes by +2.66 and −2.60 GPa, which is a bulk modulus of 132 GPa. Each 1% of volume changes a by 0.24%, b by 0.52% and c by 0.30%, and the angles too.", "The r²SCAN gap changes by +77 meV when squeezed and by −87 meV when stretched. Those make no single slope. The squeezed side alone gives a dE/d ln V of −3.86 eV and the stretched side −4.37, and neither counts as a result.", "The least direct gap changes by +77 meV when squeezed and by −87 meV when stretched. Those make no single slope. The squeezed side alone gives a dE/d ln V of −3.83 eV and the stretched side −4.34, and neither counts as a result.", "Its elastic constants didn't settle whether the structure is mechanically stable, and these results are for it with its symmetry kept."]}, "run_times": {"this_property": ["r²SCAN relaxation in a fixed cell, 9 runs (11 atoms, 288 k-points): from 13 s (2 steps) to 29 s (5 steps) on 16 vCPUs (AMD EPYC), summing to 3.2 min.", "r²SCAN single point with band energies, 3 runs (11 atoms, 75 k-points, bands at 76 k-points): 19 to 20 s each on 4 vCPUs (AMD EPYC), summing to 59 s.", "Together these used 55 vCPU-minutes."]}}